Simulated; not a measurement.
{"formula": "Ag5SbTe6", "space_group": "C2/m", "property": "electric field gradients and quadrupole couplings", "method": {"name": "r²SCAN+rVV10", "program": "dft", "known_error": "In our tests on 74 crystals, 83 quadrupole couplings of various elements lay typically 10% from the measured ones, and within 25% four times in five, though small ones can be far off."}, "notes": ["The gradients are for atoms at rest. Vzz is the tensor's principal value of largest size. A coupling is the size of eQVzz/h, for the isotope's tabulated quadrupole moment Q (Stone, IAEA, INDC(NDS)-0833, 2021). A site's number counts its element's sites in the structure's order.", "Spin–orbit coupling is left out, which can move the gradients at and beside Sb and Te. In our tests it moved some heavy elements' by next to nothing, and Bi's in Bi₂Se₃ by over half."], "caution": "Some of these results are doubtful; see the notes after them.", "values": {"sites": {"Ag1": {"Vzz_1e21_V_per_m2": null}, "Ag2": {"Vzz_1e21_V_per_m2": -2.85, "asymmetry": 0.06}, "Ag3": {"Vzz_1e21_V_per_m2": 2.53, "asymmetry": 0.11}, "Sb": {"Vzz_1e21_V_per_m2": 1.75, "asymmetry": 0.67, "Vzz_axis": "towards a neighbouring Te", "isotope": "121Sb", "quadrupole_coupling_size_MHz": 23.0, "highest_NQR_line_MHz": 6.43}, "Te1": {"Vzz_1e21_V_per_m2": 9.11, "asymmetry": 0.64}, "Te2": {"Vzz_1e21_V_per_m2": 11.9, "asymmetry": 0.21}}}, "structure": {"cell": {"a": 7.198, "b": 12.454, "c": 7.222, "beta": 110.05}, "sites": [["Ag", "2a", 0, 0, 0], ["Ag", "4g", 0, 0.3442, 0], ["Ag", "4h", 0, 0.1706, 0.5], ["Sb", "2d", 0, 0.5, 0.5], ["Te", "4i", 0.2314, 0, 0.738], ["Te", "8j", 0.2449, 0.3297, 0.764]], "relaxed_in": "r²SCAN+rVV10", "starting_structure": "a calculated one from the Alexandria database"}, "ground_state": {"method": "r²SCAN+rVV10", "program": "dft", "energy_above_hull_meV_per_atom": 25, "magnetic_order": "none"}, "notes_on_the_results": {"notes": ["In 10²¹ V/m², Vzz comes out as −0.98 (asymmetry 0.70) at Ag1. That isn't given as a value, since it changes much with the k-points.", "At Sb, a coarser mesh of k-points changes the gradient by 8%.", "By Löwdin's projections, Sb's p orbital along the axis of Vzz holds 0.93 electrons, and the two across it 0.95 each on average. These counts move charge from anions to cations, so they compare only between sites with like neighbours, and to about 0.03 electron. In our tests an imbalance of under 0.2 electron followed the gradient poorly.", "At Ag2, Ag3, Te1 and Te2, a coarser mesh of k-points may change the gradient by up to a quarter, or by 0.04 × 10²¹ V/m² where it is small."]}, "run_times": {"this_property": ["r²SCAN+rVV10 single point with electric field gradients, 2 runs (12 atoms): 16 s (288 k-points) and 35 s (600 k-points) on 16 vCPUs (AMD EPYC).", "r²SCAN+rVV10 single point (12 atoms, 288 k-points): 27 s on 16 vCPUs (AMD EPYC).", "Together these used 21 vCPU-minutes."]}}